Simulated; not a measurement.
{"formula": "Tl2Cu2S3", "space_group": "Pnma", "property": "spin–orbit splittings at the band edges", "method": {"name": "r²SCAN with spin–orbit coupling", "program": "dft", "known_error": "In our tests on 11 semiconductors with no atom heavier than tellurium, r²SCAN's split-off energies were typically 5% under the measured ones (in Carrier and Wei, arXiv:cond-mat/0403409), while its gaps are usually too narrow, and its spin splittings have had only one test against measurement (Sakano et al., arXiv:1205.3005)."}, "notes": ["The bands, and so the gap, were made self-consistent with spin–orbit coupling, with no atom moved.", "The crystal has an inversion, which with time reversal keeps every level twofold, so no band's spins are split.", "Coordinates of k are in the reciprocal axes of the conventional cell.", "The remaining notes are on the crystal's structure and ground state.", "r²SCAN puts Cu's and Ag's filled d levels too high, so such a compound's gap is typically 0.6 to 1.1 eV too narrow, and can close."], "caution": "The crystal's structure or ground state is in some doubt; see the notes after the results.", "structure": {"cell": {"a": 12.509, "b": 3.981, "c": 12.446}, "sites": [["Tl", "4c", 0.0663, 0.25, 0.2555], ["Tl", "4c", 0.1752, 0.25, 0.5804], ["Cu", "4c", 0.2021, 0.25, 0.8498], ["Cu", "4c", 0.4256, 0.25, 0.4754], ["S", "4c", 0.1253, 0.25, 0.056], ["S", "4c", 0.3635, 0.25, 0.2953], ["S", "4c", 0.381, 0.25, 0.8793]], "relaxed_in": "r²SCAN", "starting_structure": "a calculated one from the Materials Project"}, "values": {"r²SCAN_gap_without_the_coupling_eV": 0.26, "r²SCAN_gap_with_the_coupling_eV": 0.26, "valence_top_at": "near k = (0, 0, 0.33)", "conduction_bottom_at": "near k = (0, 0, 0.33)", "valence_spin_splitting_meV": 0, "valence_spin_splitting_coefficient_α_eV_Å": 0, "conduction_spin_splitting_meV": 0, "conduction_spin_splitting_coefficient_α_eV_Å": 0}, "ground_state": {"method": "r²SCAN", "program": "dft", "energy_above_hull_meV_per_atom": 38, "magnetic_order": "none"}, "notes_on_the_results": {"notes": ["Without the coupling, neither edge is a threefold level that lies clear of the other bands, so no split-off energy is given.", "The remaining notes are on the crystal's structure and ground state.", "The ground state's band edges weren't searched for again with spin–orbit coupling, so its gap with that may be too wide."]}, "run_times": {"this_property": ["r²SCAN+SOC single point with band energies (28 atoms, 32 k-points, with a search for the band edges over many further k-points): 48 s on 16 vCPUs (AMD EPYC)."]}}